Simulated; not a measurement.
{"formula": "Co3B", "space_group": "I-4", "property": "magnetocrystalline anisotropy and orbital moments", "method": {"name": "r²SCAN with spin–orbit coupling, in the projected form, by second variation, summed by tetrahedra, without the spins' canting", "program": "dft", "known_error": "On 20 ferromagnetic metals in our tests, given their measured structures and orders, it had the measured easy direction for 16 and the anisotropy constant within a factor of two for 10, but another order can reverse its sign. r²SCAN has no unique form for spins that can tilt. On 60 random magnets with small cells, in the DFT code but with smearing, older PAW data and coarser k-meshes, the spin–orbit part in its multicollinear form, which we trust less, differed from the projected form's by a median of 21%, and had the other sign for 6."}, "notes": ["The anisotropy field is 2K/M, the magnetic hardness is √(K/μ₀M²), and the bound on the energy product is for a coercivity as large as that field.", "The anisotropy is for 0 K, and includes the dipolar energy. We haven't tested the orbital moments against measurements.", "An element's sites are numbered as they come in the structure.", "The remaining notes are on the crystal's structure and ground state.", "r²SCAN puts the magnetic metals Cr, Fe and Co too low in energy beside many of their compounds, so one that has been made can seem unstable, most of all where that element is among its competing phases.", "r²SCAN can give a metal moments that are too large, or that the real one lacks, and can choose the wrong order."], "values": {"anisotropy_constant_MJ_per_m3": 0.22, "anisotropy_energy_meV_per_magnetic_atom": 0.017, "easy_axis": "c", "direction_is_clear_of_the_k_point_error": true, "anisotropy_field_T": 0.38, "magnetic_hardness_parameter": 0.36, "bound_on_the_energy_product_kJ_per_m3": 318, "spin_magnetisation_T": 1.43, "orbital_moments_μB": {"spins along c": {"Co1": 0.051, "Co2": 0.062, "Co3": 0.063, "B": -0.003}, "spins along a": {"Co1": 0.045, "Co2": 0.067, "Co3": 0.063, "B": -0.002}}}, "measured": ["Measured on Co3B (Pnma): net moment 0.825 μB/atom (at a low temperature, on a bulk sample).", "Measured on Co3B (Pnma): saturation moment per atom 0.84 μB (printed per 3d atom).", "Measured on Co3B (Fe3C type, Pnma): saturation moment per atom 0.833 μB."], "structure": {"cell": {"a": 8.423, "c": 4.139}, "sites": [["Co", "8g", 0.0275, 0.1401, 0.2343], ["Co", "8g", 0.0835, 0.6088, 0.006], ["Co", "8g", 0.1743, 0.7183, 0.5054], ["B", "8g", 0.0405, 0.2059, 0.7374]], "relaxed_in": "r²SCAN", "starting_structure": "a guess, made by putting other elements into another crystal's structure, and relaxing or resizing it with learned potentials"}, "ground_state": {"method": "r²SCAN", "program": "dft", "energy_above_hull_meV_per_atom": 38, "magnetic_order": "ferromagnetic"}, "notes_on_the_results": {"notes": ["Spin–orbit coupling is added to the collinear state by second variation. In r²SCAN the spin moments within atomic spheres are Co1 1.40, Co2 1.76, Co3 1.65, B −0.10 μB.", "The easy axis is c. Spins at right angles to it, along a, cost 0.0166 meV per magnetic atom more, so K = 0.217 MJ/m³, to within about 0.055 from the k-points and how they are summed.", "In meV per magnetic atom, the energy along a less that along c is made of +0.0067 from spin–orbit coupling in second variation with smearing, +0.0084 from removing the smearing and +0.0014 from the dipolar fields between the atoms (without a sample's shape). Half the change in each element's spin–orbit energy is Co +0.0063, B −0.0001. That splits what two elements cause together equally between them, and would add up to the first part if second order were exact. The shares leave out what removing the smearing adds, so they are at best a rough guide to which element causes the anisotropy.", "Orbital moments are means over a site's atoms, projected on orthogonalised (Löwdin) atomic orbitals, in second variation, and positive where parallel to the atom's spin.", "The dipolar part is summed over the spin density of the run without spin–orbit coupling. It leaves out each atom's field on itself, taking an atom to be all the points that lie nearest to it. With touching spheres as the atoms, it would be +0.0013 meV per magnetic atom, in place of +0.0014.", "In its projected form, r²SCAN sees the spin density only along the direction that is being tested, so a tilt of the spins away from that direction has no exchange field. Symmetry lets the spins cant when they lie along some of these directions. The projected form leaves out the energy of that canting, which can exceed the whole anisotropy, and reverse its sign.", "The finest k-mesh has 3,000 points. The directions' energies are summed on it by tetrahedra, which have no smearing but converge more slowly with the k-mesh. The density, the spin and orbital moments and the elements' shares have a Gaussian smearing of 0.1 eV. The PAW data and the cutoff, of 561 eV, are the defaults of the DFT code."]}, "run_times": {"this_property": ["r²SCAN single point (16 atoms, 375 k-points, spin-polarised): 79 s on 8 vCPUs (Intel Xeon).", "NumPy and SciPy, dipolar sum over the spin density: 9 s on 8 vCPUs (Intel Xeon).", "r²SCAN single point with force-theorem magnetic anisotropy, continued from the converged state (16 atoms, 375 k-points, 3,000-point k-mesh for the non-self-consistent bands, spin-polarised): 17 min on 8 vCPUs (Intel Xeon).", "Together these used 2.5 vCPU-hours."]}}